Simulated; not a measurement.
{"formula": "Mn2O(PO4)", "space_group": "C2/c", "property": "electric field gradients and quadrupole couplings", "method": {"name": "r²SCAN+U (U = 1.7 eV on Mn)", "program": "dft", "known_error": "In our tests on 74 crystals, none a known magnet or with a U, 83 quadrupole couplings lay typically 10% from the measured ones, but small ones can be far off, and in four salts with nearly degenerate d orbitals Fe's Mössbauer splittings were mostly 1.6 to 3 times too large."}, "notes": ["The gradients are for atoms at rest. Vzz is the tensor's principal value of largest size. A coupling is the size of eQVzz/h, for the isotope's tabulated quadrupole moment Q (Stone, IAEA, INDC(NDS)-0833, 2021). A site's number counts its element's sites in the structure's order.", "The remaining notes are on the crystal's structure and ground state.", "In our tests on oxides of divalent Mn or Ni, the gap in r²SCAN with a U was mostly too narrow, by up to 1.8 eV.", "r²SCAN+U can choose the wrong magnetic order, or give one to a crystal that really has none."], "caution": "Some of these results are doubtful; see the notes after them.", "structure": {"cell": {"a": 8.055, "b": 7.564, "c": 7.064, "beta": 120.86}, "sites": [["Mn", "4a", 0, 0, 0], ["Mn", "4c", 0.25, 0.25, 0], ["P", "4e", 0, 0.369, 0.25], ["O", "4e", 0, 0.9008, 0.25], ["O", "8f", 0.0375, 0.2461, 0.0995], ["O", "8f", 0.1798, 0.4838, 0.3771]], "relaxed_in": "r²SCAN+U (U = 1.7 eV on Mn)", "starting_structure": "a calculated one from the Materials Project"}, "values": {"sites": {"Mn1": {"Vzz_1e21_V_per_m2": 0.79, "asymmetry": 0.94, "Vzz_axis": "at 60° to its shortest bond (to O)", "isotope": "55Mn", "quadrupole_coupling_size_MHz": 6.34, "highest_NQR_line_MHz": 1.69}, "Mn2": {"Vzz_1e21_V_per_m2": 3.29, "asymmetry": 0.24, "Vzz_axis": "at 71° to its shortest bond (to O)", "isotope": "55Mn", "quadrupole_coupling_size_MHz": 26.2, "highest_NQR_line_MHz": 7.78}, "P": {"Vzz_1e21_V_per_m2": 2.32, "asymmetry": 0.47}, "O1": {"Vzz_1e21_V_per_m2": 6.32, "asymmetry": 0.35, "isotope": "17O", "quadrupole_coupling_size_MHz": 3.91, "highest_NQR_line_MHz": 1.15}, "O2": {"Vzz_1e21_V_per_m2": 10.4, "asymmetry": 0.4, "isotope": "17O", "quadrupole_coupling_size_MHz": 6.41, "highest_NQR_line_MHz": 1.87}, "O3": {"Vzz_1e21_V_per_m2": 9.92, "asymmetry": 0.17, "isotope": "17O", "quadrupole_coupling_size_MHz": 6.14, "highest_NQR_line_MHz": 1.83}}}, "ground_state": {"method": "r²SCAN+U", "program": "dft", "energy_above_hull_meV_per_atom": 21, "magnetic_order": "antiferromagnetic"}, "notes_on_the_results": {"notes": ["By Löwdin's projections, Mn1's d orbitals hold 5.01 electrons, and dxy + dx²−y² − (dxz + dyz)/2 − dz² is +0.15, with z along the axis of Vzz; Mn2's d orbitals hold 5.21 electrons, and dxy + dx²−y² − (dxz + dyz)/2 − dz² is +0.02, with z along the axis of Vzz. These counts move charge from anions to cations, so they compare only between sites with like neighbours, and to about 0.03 electron. A positive imbalance makes Vzz more positive, but uneven p orbitals, which aren't counted, often outweigh it.", "The gradients are those of the magnetic state, whose order, uneven filling of the orbitals or slight distortion can give a site a gradient or an asymmetry that the structure's symmetry forbids. Where it makes a site's atoms differ, the largest is given. Vzz runs from +6.13 to +6.32 at O1. An NQR line leaves out the hyperfine field of that order, which would split it.", "Where the asymmetry is near 1, Vzz's sign and axis say little.", "The remaining notes are on the crystal's structure and ground state.", "Another structure of this formula, one from the Materials Project in space group P-1, lies 20 meV per atom below the crystal.", "In rougher runs, whose k-points may differ, another magnetic order lies only 1.6 meV per Mn below the one that is given, and has a gap in r²SCAN+U that is about 0.3 eV wider.", "In its magnetic order, a distortion shifts atoms by up to 0.01 Å, which is averaged out in the structure that is given.", "The electrons with a U may settle in several states, and this is the lowest that a search found in this cell."]}, "run_times": {"this_property": ["r²SCAN+U single point with electric field gradients (32 atoms, 100 k-points, spin-polarised): 2.9 min on 16 vCPUs (Intel Xeon).", "r²SCAN+U single point (32 atoms, 100 k-points, spin-polarised): 2.5 min on 16 vCPUs (Intel Xeon).", "Together these used 87 vCPU-minutes."]}}